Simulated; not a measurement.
{"series": "Core levels of the products of the adsorption of EtSH on α-Al₂O₃(1-102)", "what_changes": "how the surface is ended", "about": "These values are gathered from the members' own records, and the series may have further members that aren't given here. A pair of members is compared in the methods that have both. The methods disagree on it if two put it in opposite orders, each by more than any stated margin, and it's otherwise too close to tell if one is within that margin. Signs are counted likewise. A percentage is null where the mean size is within the margin. Agreement between methods doesn't show that they're right.", "quantities": [{"quantity": "S 2p3/2 binding energy from the clean face's vacuum level, in eV", "methods_and_checks": ["Plane-wave PAW DFT in VASP 6.6.1, as the difference of total energies with and without a core hole, corrected on a surface for the hole's periodic images. Each functional takes the same structure, which r²SCAN+rVV10 in our DFT code relaxed, mostly from a learned potential's proposal. Each element's binding energies are tied to one measured line, so the functionals' agreement on their size shows little, and it's their changes between members that test them. The runs have a frozen core, and on our test molecules r²SCAN's 2p shifts of Al, Si, P and S were on average 6 to 7% larger than all-electron PySCF's, by up to 0.6 eV, and some metals' were off by as large a share or more. A small shift whose initial- and final-state parts nearly cancel can be off by a larger one. A member with unlike atoms of an element gives the sort that its note names. Unless the quantity names an element, that atom can be of another element from one member to the next, as the one that binds comes first. Outside metals each face has its own zero, its vacuum level, so a change of binding energy between faces includes that of their potentials, and spectra wouldn't show it as it stands. Members can differ in their site and coverage, and their own records have the known errors."], "members": [{"member": "bare α-Al₂O₃(1-102)", "note": "2p3/2 of S in C2H5S, bonded to C, and to Al of the surface; its sort is unchecked against measurements", "r²SCAN": 166.67, "HSE06": 166.66, "PBEsol": 166.81}, {"member": "hydroxylated α-Al₂O₃(1-102), with 4.1 terminal OH and 4.1 bridging OH per nm²", "note": "2p3/2 of S in C2H5S, bonded to C, and to Al of the surface; its sort is unchecked against measurements", "r²SCAN": 166.78, "HSE06": 166.8, "PBEsol": 166.88}], "agreement": {"margin": 0.1, "all methods": {"on_each_member's_sign": {"agree": 2, "disagree": 0}, "on_each_pair's_order": {"agree": 0, "disagree": 0, "too_close_to_tell": 1}}, "HSE06 against r²SCAN": {"on_each_member's_sign": {"agree": 2, "disagree": 0}, "on_each_pair's_order": {"agree": 1, "disagree": 0}, "mean_difference": 0.005, "mean_absolute_difference_as_percent_of_the_mean_size": 0.0, "mean_absolute_difference_in_changes_between_members_as_percent_of_their_mean_size": 27.3}, "PBEsol against r²SCAN": {"on_each_member's_sign": {"agree": 2, "disagree": 0}, "on_each_pair's_order": {"agree": 0, "disagree": 0, "too_close_to_tell": 1}, "mean_difference": 0.12, "mean_absolute_difference_as_percent_of_the_mean_size": 0.1, "mean_absolute_difference_in_changes_between_members_as_percent_of_their_mean_size": 36.4}}}, {"quantity": "shift from free EtSH's S bonded to H and C, in eV", "methods_and_checks": ["Plane-wave PAW DFT in VASP 6.6.1, as the difference of total energies with and without a core hole, corrected on a surface for the hole's periodic images. Each functional takes the same structure, which r²SCAN+rVV10 in our DFT code relaxed, mostly from a learned potential's proposal. Each element's binding energies are tied to one measured line, so the functionals' agreement on their size shows little, and it's their changes between members that test them. The runs have a frozen core, and on our test molecules r²SCAN's 2p shifts of Al, Si, P and S were on average 6 to 7% larger than all-electron PySCF's, by up to 0.6 eV, and some metals' were off by as large a share or more. A small shift whose initial- and final-state parts nearly cancel can be off by a larger one. A member with unlike atoms of an element gives the sort that its note names. Unless the quantity names an element, that atom can be of another element from one member to the next, as the one that binds comes first. Outside metals each face has its own zero, its vacuum level, so a change of binding energy between faces includes that of their potentials, and spectra wouldn't show it as it stands. Members can differ in their site and coverage, and their own records have the known errors."], "members": [{"member": "bare α-Al₂O₃(1-102)", "note": "2p3/2 of S in C2H5S, bonded to C, and to Al of the surface; counted from free EtSH's S bonded to H and C; its sort is unchecked against measurements", "r²SCAN": -2.5, "HSE06": -2.54, "PBEsol": -2.41}, {"member": "hydroxylated α-Al₂O₃(1-102), with 4.1 terminal OH and 4.1 bridging OH per nm²", "note": "2p3/2 of S in C2H5S, bonded to C, and to Al of the surface; counted from free EtSH's S bonded to H and C; its sort is unchecked against measurements", "r²SCAN": -2.39, "HSE06": -2.39, "PBEsol": -2.34}], "agreement": {"margin": 0.1, "all methods": {"on_each_member's_sign": {"agree": 2, "disagree": 0}, "on_each_pair's_order": {"agree": 0, "disagree": 0, "too_close_to_tell": 1}}, "HSE06 against r²SCAN": {"on_each_member's_sign": {"agree": 2, "disagree": 0}, "on_each_pair's_order": {"agree": 1, "disagree": 0}, "mean_difference": -0.02, "mean_absolute_difference_as_percent_of_the_mean_size": 0.8, "mean_absolute_difference_in_changes_between_members_as_percent_of_their_mean_size": 36.4}, "PBEsol against r²SCAN": {"on_each_member's_sign": {"agree": 2, "disagree": 0}, "on_each_pair's_order": {"agree": 0, "disagree": 0, "too_close_to_tell": 1}, "mean_difference": 0.07, "mean_absolute_difference_as_percent_of_the_mean_size": 2.9, "mean_absolute_difference_in_changes_between_members_as_percent_of_their_mean_size": 36.4}}}, {"quantity": "C 1s binding energy from the clean face's vacuum level, in eV", "methods_and_checks": ["Plane-wave PAW DFT in VASP 6.6.1, as the difference of total energies with and without a core hole, corrected on a surface for the hole's periodic images. Each functional takes the same structure, which r²SCAN+rVV10 in our DFT code relaxed, mostly from a learned potential's proposal. Each element's binding energies are tied to one measured line, so the functionals' agreement on their size shows little, and it's their changes between members that test them. The runs have a frozen core, and on our test molecules r²SCAN's 2p shifts of Al, Si, P and S were on average 6 to 7% larger than all-electron PySCF's, by up to 0.6 eV, and some metals' were off by as large a share or more. A small shift whose initial- and final-state parts nearly cancel can be off by a larger one. A member with unlike atoms of an element gives the sort that its note names. Unless the quantity names an element, that atom can be of another element from one member to the next, as the one that binds comes first. Outside metals each face has its own zero, its vacuum level, so a change of binding energy between faces includes that of their potentials, and spectra wouldn't show it as it stands. Members can differ in their site and coverage, and their own records have the known errors."], "members": [{"member": "bare α-Al₂O₃(1-102)", "note": "1s of C in C2H5S, bonded to 2 H, C and S; its sort is unchecked against measurements", "r²SCAN": 290.3, "HSE06": 290.28, "PBEsol": 290.32}, {"member": "hydroxylated α-Al₂O₃(1-102), with 4.1 terminal OH and 4.1 bridging OH per nm²", "note": "1s of C in C2H5S, bonded to 2 H, C and S; its sort is unchecked against measurements", "r²SCAN": 290.0, "HSE06": 290.03, "PBEsol": 289.98}], "agreement": {"margin": 0.1, "all methods": {"on_each_member's_sign": {"agree": 2, "disagree": 0}, "on_each_pair's_order": {"agree": 1, "disagree": 0}}, "HSE06 against r²SCAN": {"on_each_member's_sign": {"agree": 2, "disagree": 0}, "on_each_pair's_order": {"agree": 1, "disagree": 0}, "mean_difference": 0.005, "mean_absolute_difference_as_percent_of_the_mean_size": 0.0, "mean_absolute_difference_in_changes_between_members_as_percent_of_their_mean_size": 16.7}, "PBEsol against r²SCAN": {"on_each_member's_sign": {"agree": 2, "disagree": 0}, "on_each_pair's_order": {"agree": 1, "disagree": 0}, "mean_difference": 0.0, "mean_absolute_difference_as_percent_of_the_mean_size": 0.0, "mean_absolute_difference_in_changes_between_members_as_percent_of_their_mean_size": 13.3}}}, {"quantity": "shift from free EtSH's C bonded to 2 H, C and S, in eV", "methods_and_checks": ["Plane-wave PAW DFT in VASP 6.6.1, as the difference of total energies with and without a core hole, corrected on a surface for the hole's periodic images. Each functional takes the same structure, which r²SCAN+rVV10 in our DFT code relaxed, mostly from a learned potential's proposal. Each element's binding energies are tied to one measured line, so the functionals' agreement on their size shows little, and it's their changes between members that test them. The runs have a frozen core, and on our test molecules r²SCAN's 2p shifts of Al, Si, P and S were on average 6 to 7% larger than all-electron PySCF's, by up to 0.6 eV, and some metals' were off by as large a share or more. A small shift whose initial- and final-state parts nearly cancel can be off by a larger one. A member with unlike atoms of an element gives the sort that its note names. Unless the quantity names an element, that atom can be of another element from one member to the next, as the one that binds comes first. Outside metals each face has its own zero, its vacuum level, so a change of binding energy between faces includes that of their potentials, and spectra wouldn't show it as it stands. Members can differ in their site and coverage, and their own records have the known errors."], "members": [{"member": "bare α-Al₂O₃(1-102)", "note": "1s of C in C2H5S, bonded to 2 H, C and S; counted from free EtSH's C bonded to 2 H, C and S; its sort is unchecked against measurements", "r²SCAN": -1.24, "HSE06": -1.27, "PBEsol": -1.26}, {"member": "hydroxylated α-Al₂O₃(1-102), with 4.1 terminal OH and 4.1 bridging OH per nm²", "note": "1s of C in C2H5S, bonded to 2 H, C and S; counted from free EtSH's C bonded to 2 H, C and S; its sort is unchecked against measurements", "r²SCAN": -1.54, "HSE06": -1.53, "PBEsol": -1.6}], "agreement": {"margin": 0.1, "all methods": {"on_each_member's_sign": {"agree": 2, "disagree": 0}, "on_each_pair's_order": {"agree": 1, "disagree": 0}}, "HSE06 against r²SCAN": {"on_each_member's_sign": {"agree": 2, "disagree": 0}, "on_each_pair's_order": {"agree": 1, "disagree": 0}, "mean_difference": -0.01, "mean_absolute_difference_as_percent_of_the_mean_size": 1.4, "mean_absolute_difference_in_changes_between_members_as_percent_of_their_mean_size": 13.3}, "PBEsol against r²SCAN": {"on_each_member's_sign": {"agree": 2, "disagree": 0}, "on_each_pair's_order": {"agree": 1, "disagree": 0}, "mean_difference": -0.04, "mean_absolute_difference_as_percent_of_the_mean_size": 2.9, "mean_absolute_difference_in_changes_between_members_as_percent_of_their_mean_size": 13.3}}}, {"quantity": "shift from free EtSH's C bonded to 3 H and C, in eV", "methods_and_checks": ["Plane-wave PAW DFT in VASP 6.6.1, as the difference of total energies with and without a core hole, corrected on a surface for the hole's periodic images. Each functional takes the same structure, which r²SCAN+rVV10 in our DFT code relaxed, mostly from a learned potential's proposal. Each element's binding energies are tied to one measured line, so the functionals' agreement on their size shows little, and it's their changes between members that test them. The runs have a frozen core, and on our test molecules r²SCAN's 2p shifts of Al, Si, P and S were on average 6 to 7% larger than all-electron PySCF's, by up to 0.6 eV, and some metals' were off by as large a share or more. A small shift whose initial- and final-state parts nearly cancel can be off by a larger one. A member with unlike atoms of an element gives the sort that its note names. Unless the quantity names an element, that atom can be of another element from one member to the next, as the one that binds comes first. Outside metals each face has its own zero, its vacuum level, so a change of binding energy between faces includes that of their potentials, and spectra wouldn't show it as it stands. Members can differ in their site and coverage, and their own records have the known errors."], "members": [{"member": "bare α-Al₂O₃(1-102)", "note": "1s of C in C2H5S, bonded to 3 H and C; counted from free EtSH's C bonded to 3 H and C; its sort is unchecked against measurements", "r²SCAN": -0.9, "HSE06": -0.92, "PBEsol": -0.94}, {"member": "hydroxylated α-Al₂O₃(1-102), with 4.1 terminal OH and 4.1 bridging OH per nm²", "note": "1s of C in C2H5S, bonded to 3 H and C; counted from free EtSH's C bonded to 3 H and C; its sort is unchecked against measurements", "r²SCAN": -1.1, "HSE06": -1.1, "PBEsol": -1.15}], "agreement": {"margin": 0.1, "all methods": {"on_each_member's_sign": {"agree": 2, "disagree": 0}, "on_each_pair's_order": {"agree": 1, "disagree": 0}}, "HSE06 against r²SCAN": {"on_each_member's_sign": {"agree": 2, "disagree": 0}, "on_each_pair's_order": {"agree": 1, "disagree": 0}, "mean_difference": -0.01, "mean_absolute_difference_as_percent_of_the_mean_size": 1.0, "mean_absolute_difference_in_changes_between_members_as_percent_of_their_mean_size": 10.0}, "PBEsol against r²SCAN": {"on_each_member's_sign": {"agree": 2, "disagree": 0}, "on_each_pair's_order": {"agree": 1, "disagree": 0}, "mean_difference": -0.045, "mean_absolute_difference_as_percent_of_the_mean_size": 4.5, "mean_absolute_difference_in_changes_between_members_as_percent_of_their_mean_size": 5.0}}}, {"quantity": "shift from the substrate's own line, of a surface atom that the species has changed, in eV", "methods_and_checks": ["Plane-wave PAW DFT in VASP 6.6.1, as the difference of total energies with and without a core hole, corrected on a surface for the hole's periodic images. Each functional takes the same structure, which r²SCAN+rVV10 in our DFT code relaxed, mostly from a learned potential's proposal. Each element's binding energies are tied to one measured line, so the functionals' agreement on their size shows little, and it's their changes between members that test them. The runs have a frozen core, and on our test molecules r²SCAN's 2p shifts of Al, Si, P and S were on average 6 to 7% larger than all-electron PySCF's, by up to 0.6 eV, and some metals' were off by as large a share or more. A small shift whose initial- and final-state parts nearly cancel can be off by a larger one. A member with unlike atoms of an element gives the sort that its note names. Unless the quantity names an element, that atom can be of another element from one member to the next, as the one that binds comes first. Outside metals each face has its own zero, its vacuum level, so a change of binding energy between faces includes that of their potentials, and spectra wouldn't show it as it stands. Members can differ in their site and coverage, and their own records have the known errors."], "members": [{"member": "bare α-Al₂O₃(1-102)", "note": "2p3/2 of surface Al bonded to 5 O, and to S of the species; its sort is unchecked against measurements", "r²SCAN": -0.26, "HSE06": -0.22, "PBEsol": -0.23}, {"member": "hydroxylated α-Al₂O₃(1-102), with 4.1 terminal OH and 4.1 bridging OH per nm²", "note": "2p3/2 of surface Al bonded to 5 O, and to S of the species; its sort is unchecked against measurements", "r²SCAN": 0.0, "HSE06": 0.03, "PBEsol": 0.01}], "agreement": {"margin": 0.1, "all methods": {"on_each_member's_sign": {"agree": 1, "disagree": 0, "too_close_to_tell": 1}, "on_each_pair's_order": {"agree": 1, "disagree": 0}}, "HSE06 against r²SCAN": {"on_each_member's_sign": {"agree": 1, "disagree": 0, "too_close_to_tell": 1}, "on_each_pair's_order": {"agree": 1, "disagree": 0}, "mean_difference": 0.035, "mean_absolute_difference_as_percent_of_the_mean_size": 26.9, "mean_absolute_difference_in_changes_between_members_as_percent_of_their_mean_size": 3.8}, "PBEsol against r²SCAN": {"on_each_member's_sign": {"agree": 1, "disagree": 0, "too_close_to_tell": 1}, "on_each_pair's_order": {"agree": 1, "disagree": 0}, "mean_difference": 0.02, "mean_absolute_difference_as_percent_of_the_mean_size": 15.4, "mean_absolute_difference_in_changes_between_members_as_percent_of_their_mean_size": 7.7}}}]}